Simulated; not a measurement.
{"material": "amorphous Y₀.₉Zn₀.₁O₁.₄₅ on GaN", "family": "amorphous insulators on GaN and silicon carbide", "design": {"channel": "GaN", "host": "Y", "guest": "Zn", "share": 0.1, "nitrogen": 0}, "what": "one periodic stack of amorphous Y₀.₉Zn₀.₁O₁.₄₅ and GaN(0001), with two interfaces", "formula": "Ga120Y38Zn4H18N120O70", "method": "Quenched from the melt with the learned potential PET-MAD, and partly relaxed in r²SCAN with the channel's inner planes held. The barriers use this stack's line-up, HSE06 edges for the channel, and dielectric-dependent PBE0 edges for the vibrating glass. The channel is two mirrored halves, whose backs are capped with hydrogen and face each other across a gap.", "check_against_measurements": {"summary": "Barriers for holes were compared with 18 photoemission values from three groups, mostly of simple oxides on GaN. A change of insulator within one group's values was 0.63 eV off, against 1.03 eV for predicting no change, but among the metal oxides alone it was hardly better than predicting no change. Barriers for electrons failed the same check (1.6 eV off, no better than no change), and oxynitrides, the interface's own dipole and the other properties are unchecked.", "properties": {"barrier for holes": {"bar": "missed, with an error in a change of 0.63 eV, where 0.5 was allowed and predicting no change gives 1.03", "least_change_taken_as_resolved": "0.65 eV"}}, "failed": {"barrier for electrons": "an error in a change of 1.63 eV, against a bar of 0.50 and 1.60 for predicting no change"}}, "known_limit": "Against 12 measured cases on GaN and SiC, ten of this method's conduction edges were within about 0.8 eV, as often high as low. MgO's was about 3 eV too low, and that of an oxide of Al and Ti 1.5 eV too high. So a change in the barrier for electrons between insulators was no better than predicting none.", "caveats": ["By our own rule, a cell is partly crystallised if its cations' strongest Bragg peak is over half a perfect crystal's. Glassy ones have 0.15 to 0.4 of it, and some lie between.", "The hybrid's gaps of these glasses can miss those of real films by about 2 eV either way. Silica's is 9.9 eV against a measured 8.9 (Afanas'ev and Stesmans, 2000), and MgO's barriers on GaN are 2.3 eV for holes and 0.1 for electrons, against a measured 1.2 and 2.8 (Supardan and colleagues, 2019)."], "quench_ps": 13.8, "partly_crystallised": false, "strongest_bragg_peak_of_the_cations": 0.308, "barriers_ev": {"electrons": 1.087, "holes": 1.173}, "r2scan_gap_at_one_k_point_ev": 1.854, "largest_force_left_ev_angstrom": 0.047, "structure_from_learned_potential": {"lattice_angstrom": [[9.567, 5.524, 0.0], [-9.567, 5.524, 0.0], [0.0, 0.0, 45.768]], "sites_fractional": [["Ga", 0.9984, 0.4991, 0.6132], ["Ga", 0.1648, 0.8317, 0.612], ["Ga", 0.0045, 0.0048, 0.6132], ["Ga", 0.1671, 0.3363, 0.6144], ["Ga", 0.334, 0.6647, 0.6107], ["Ga", 0.3342, 0.1682, 0.613], ["Ga", 0.5026, 0.4994, 0.6137], ["Ga", 0.6583, 0.8307, 0.6155], ["Ga", 0.4994, 0.0044, 0.6119], ["Ga", 0.6717, 0.3362, 0.6148], ["Ga", 0.8337, 0.6694, 0.6124], ["Ga", 0.827, 0.1604, 0.6149], ["N", 0.1651, 0.664, 0.5985], ["N", 0.3308, 0.0007, 0.5986], ["N", 0.1689, 0.1707, 0.5993], ["N", 0.3348, 0.4969, 0.5986], ["N", 0.5, 0.8362, 0.599], ["N", 0.5031, 0.3329, 0.5996], ["N", 0.6655, 0.6697, 0.5997], ["N", 0.8298, 0.9955, 0.6007], ["N", 0.6689, 0.17, 0.5991], ["N", 0.8347, 0.503, 0.5991], ["N", 0.0006, 0.8363, 0.5988], ["N", 0.9958, 0.3297, 0.6003], ["Ga", 0.166, 0.6661, 0.5561], ["Ga", 0.333, 0.0004, 0.5562], ["Ga", 0.1673, 0.1675, 0.5566], ["Ga", 0.3333, 0.4985, 0.5563], ["Ga", 0.5009, 0.8341, 0.5562], ["Ga", 0.5008, 0.3333, 0.5568], ["Ga", 0.6663, 0.6674, 0.5568], ["Ga", 0.8325, 0.9992, 0.5572], ["Ga", 0.6677, 0.1679, 0.5566], ["Ga", 0.8335, 0.5001, 0.5565], ["Ga", 0.0001, 0.8339, 0.5563], ["Ga", 0.9994, 0.3325, 0.5571], ["N", 0.0, 0.5, 0.5423], ["N", 0.1667, 0.8333, 0.5423], ["N", 0.0, 0.0, 0.5423], ["N", 0.1667, 0.3333, 0.5423], ["N", 0.3333, 0.6667, 0.5423], ["N", 0.3333, 0.1667, 0.5423], ["N", 0.5, 0.5, 0.5423], ["N", 0.6667, 0.8333, 0.5423], ["N", 0.5, 0.0, 0.5423], ["N", 0.6667, 0.3333, 0.5423], ["N", 0.8333, 0.6667, 0.5423], ["N", 0.8333, 0.1667, 0.5423], ["Ga", 0.0, 0.5, 0.4995], ["Ga", 0.1667, 0.8333, 0.4995], ["Ga", 0.0, 0.0, 0.4995], ["Ga", 0.1667, 0.3333, 0.4995], ["Ga", 0.3333, 0.6667, 0.4995], ["Ga", 0.3333, 0.1667, 0.4995], ["Ga", 0.5, 0.5, 0.4995], ["Ga", 0.6667, 0.8333, 0.4995], ["Ga", 0.5, 0.0, 0.4995], ["Ga", 0.6667, 0.3333, 0.4995], ["Ga", 0.8333, 0.6667, 0.4995], ["Ga", 0.8333, 0.1667, 0.4995], ["N", 0.1667, 0.6667, 0.4856], ["N", 0.3333, 1.0, 0.4856], ["N", 0.1667, 0.1667, 0.4856], ["N", 0.3333, 0.5, 0.4856], ["N", 0.5, 0.8333, 0.4856], ["N", 0.5, 0.3333, 0.4856], ["N", 0.6667, 0.6667, 0.4856], ["N", 0.8333, 1.0, 0.4856], ["N", 0.6667, 0.1667, 0.4856], ["N", 0.8333, 0.5, 0.4856], ["N", 0.0, 0.8333, 0.4856], ["N", 1.0, 0.3333, 0.4856], ["Ga", 0.1667, 0.6667, 0.4428], ["Ga", 0.3333, 1.0, 0.4428], ["Ga", 0.1667, 0.1667, 0.4428], ["Ga", 0.3333, 0.5, 0.4428], ["Ga", 0.5, 0.8333, 0.4428], ["Ga", 0.5, 0.3333, 0.4428], ["Ga", 0.6667, 0.6667, 0.4428], ["Ga", 0.8333, 1.0, 0.4428], ["Ga", 0.6667, 0.1667, 0.4428], ["Ga", 0.8333, 0.5, 0.4428], ["Ga", 0.0, 0.8333, 0.4428], ["Ga", 1.0, 0.3333, 0.4428], ["N", 0.0, 0.5, 0.4288], ["N", 0.1667, 0.8333, 0.4288], ["N", 0.0, 0.0, 0.4288], ["N", 0.1667, 0.3333, 0.4288], ["N", 0.3333, 0.6667, 0.4288], ["N", 0.3333, 0.1667, 0.4288], ["N", 0.5, 0.5, 0.4288], ["N", 0.6667, 0.8333, 0.4288], ["N", 0.5, 0.0, 0.4288], ["N", 0.6667, 0.3333, 0.4288], ["N", 0.8333, 0.6667, 0.4288], ["N", 0.8333, 0.1667, 0.4288], ["Ga", 0.0, 0.5, 0.3861], ["Ga", 0.1667, 0.8333, 0.3861], ["Ga", 0.0, 0.0, 0.3861], ["Ga", 0.1667, 0.3333, 0.3861], ["Ga", 0.3333, 0.6667, 0.3861], ["Ga", 0.3333, 0.1667, 0.3861], ["Ga", 0.5, 0.5, 0.3861], ["Ga", 0.6667, 0.8333, 0.3861], ["Ga", 0.5, 0.0, 0.3861], ["Ga", 0.6667, 0.3333, 0.3861], ["Ga", 0.8333, 0.6667, 0.3861], ["Ga", 0.8333, 0.1667, 0.3861], ["N", 0.1667, 0.6667, 0.3721], ["N", 0.3333, 1.0, 0.3721], ["N", 0.1667, 0.1667, 0.3721], ["N", 0.3333, 0.5, 0.3721], ["N", 0.5, 0.8333, 0.3721], ["N", 0.5, 0.3333, 0.3721], ["N", 0.6667, 0.6667, 0.3721], ["N", 0.8333, 1.0, 0.3721], ["N", 0.6667, 0.1667, 0.3721], ["N", 0.8333, 0.5, 0.3721], ["N", 0.0, 0.8333, 0.3721], ["N", 1.0, 0.3333, 0.3721], ["H", 0.3333, 1.0, 0.3498], ["H", 0.1667, 0.1667, 0.3498], ["H", 0.3333, 0.5, 0.3498], ["H", 0.5, 0.8333, 0.3498], ["H", 0.6667, 0.6667, 0.3498], ["H", 0.6667, 0.1667, 0.3498], ["H", 0.8333, 0.5, 0.3498], ["H", 0.0, 0.8333, 0.3498], ["H", 1.0, 0.3333, 0.3498], ["Ga", 0.0039, 0.5056, 0.9991], ["Ga", 0.1696, 0.8294, 0.0012], ["Ga", 0.0075, 0.0049, 0.9987], ["Ga", 0.1603, 0.3384, 0.9983], ["Ga", 0.3441, 0.6728, 0.999], ["Ga", 0.331, 0.1677, 0.9988], ["Ga", 0.506, 0.4988, 0.9989], ["Ga", 0.6694, 0.8333, 0.0014], ["Ga", 0.4939, 0.0163, 0.0025], ["Ga", 0.677, 0.3351, 0.9979], ["Ga", 0.8335, 0.6685, 0.0085], ["Ga", 0.8242, 0.1547, 0.0002], ["N", 0.173, 0.6638, 0.0146], ["N", 0.3234, 0.0021, 0.016], ["N", 0.1678, 0.1745, 0.0133], ["N", 0.3373, 0.5006, 0.0121], ["N", 0.5046, 0.845, 0.0134], ["N", 0.5048, 0.331, 0.0125], ["N", 0.6654, 0.6659, 0.0157], ["N", 0.8385, 0.9974, 0.0145], ["N", 0.6693, 0.1709, 0.0153], ["N", 0.8369, 0.5032, 0.0144], ["N", 0.0025, 0.8353, 0.0139], ["N", 0.9909, 0.331, 0.0133], ["Ga", 0.1677, 0.6657, 0.0567], ["Ga", 0.3321, 0.0008, 0.0576], ["Ga", 0.1674, 0.1683, 0.056], ["Ga", 0.3334, 0.4996, 0.0557], ["Ga", 0.5, 0.8348, 0.0564], ["Ga", 0.5007, 0.3324, 0.0557], ["Ga", 0.6644, 0.6662, 0.0582], ["Ga", 0.8346, 0.0002, 0.0568], ["Ga", 0.6676, 0.1676, 0.0572], ["Ga", 0.8336, 0.4978, 0.0574], ["Ga", 0.0025, 0.8361, 0.0574], ["Ga", 0.9989, 0.3328, 0.0561], ["N", 0.0, 0.5, 0.0707], ["N", 0.1667, 0.8333, 0.0707], ["N", 0.0, 0.0, 0.0707], ["N", 0.1667, 0.3333, 0.0707], ["N", 0.3333, 0.6667, 0.0707], ["N", 0.3333, 0.1667, 0.0707], ["N", 0.5, 0.5, 0.0707], ["N", 0.6667, 0.8333, 0.0707], ["N", 0.5, 0.0, 0.0707], ["N", 0.6667, 0.3333, 0.0707], ["N", 0.8333, 0.6667, 0.0707], ["N", 0.8333, 0.1667, 0.0707], ["Ga", 0.0, 0.5, 0.1135], ["Ga", 0.1667, 0.8333, 0.1135], ["Ga", 0.0, 0.0, 0.1135], ["Ga", 0.1667, 0.3333, 0.1135], ["Ga", 0.3333, 0.6667, 0.1135], ["Ga", 0.3333, 0.1667, 0.1135], ["Ga", 0.5, 0.5, 0.1135], ["Ga", 0.6667, 0.8333, 0.1135], ["Ga", 0.5, 0.0, 0.1135], ["Ga", 0.6667, 0.3333, 0.1135], ["Ga", 0.8333, 0.6667, 0.1135], ["Ga", 0.8333, 0.1667, 0.1135], ["N", 0.1667, 0.6667, 0.1275], ["N", 0.3333, 1.0, 0.1275], ["N", 0.1667, 0.1667, 0.1275], ["N", 0.3333, 0.5, 0.1275], ["N", 0.5, 0.8333, 0.1275], ["N", 0.5, 0.3333, 0.1275], ["N", 0.6667, 0.6667, 0.1275], ["N", 0.8333, 1.0, 0.1275], ["N", 0.6667, 0.1667, 0.1275], ["N", 0.8333, 0.5, 0.1275], ["N", 0.0, 0.8333, 0.1275], ["N", 1.0, 0.3333, 0.1275], ["Ga", 0.1667, 0.6667, 0.1702], ["Ga", 0.3333, 1.0, 0.1702], ["Ga", 0.1667, 0.1667, 0.1702], ["Ga", 0.3333, 0.5, 0.1702], ["Ga", 0.5, 0.8333, 0.1702], ["Ga", 0.5, 0.3333, 0.1702], ["Ga", 0.6667, 0.6667, 0.1702], ["Ga", 0.8333, 1.0, 0.1702], ["Ga", 0.6667, 0.1667, 0.1702], ["Ga", 0.8333, 0.5, 0.1702], ["Ga", 0.0, 0.8333, 0.1702], ["Ga", 1.0, 0.3333, 0.1702], ["N", 0.0, 0.5, 0.1842], ["N", 0.1667, 0.8333, 0.1842], ["N", 0.0, 0.0, 0.1842], ["N", 0.1667, 0.3333, 0.1842], ["N", 0.3333, 0.6667, 0.1842], ["N", 0.3333, 0.1667, 0.1842], ["N", 0.5, 0.5, 0.1842], ["N", 0.6667, 0.8333, 0.1842], ["N", 0.5, 0.0, 0.1842], ["N", 0.6667, 0.3333, 0.1842], ["N", 0.8333, 0.6667, 0.1842], ["N", 0.8333, 0.1667, 0.1842], ["Ga", 0.0, 0.5, 0.227], ["Ga", 0.1667, 0.8333, 0.227], ["Ga", 0.0, 0.0, 0.227], ["Ga", 0.1667, 0.3333, 0.227], ["Ga", 0.3333, 0.6667, 0.227], ["Ga", 0.3333, 0.1667, 0.227], ["Ga", 0.5, 0.5, 0.227], ["Ga", 0.6667, 0.8333, 0.227], ["Ga", 0.5, 0.0, 0.227], ["Ga", 0.6667, 0.3333, 0.227], ["Ga", 0.8333, 0.6667, 0.227], ["Ga", 0.8333, 0.1667, 0.227], ["N", 0.1667, 0.6667, 0.241], ["N", 0.3333, 1.0, 0.241], ["N", 0.1667, 0.1667, 0.241], ["N", 0.3333, 0.5, 0.241], ["N", 0.5, 0.8333, 0.241], ["N", 0.5, 0.3333, 0.241], ["N", 0.6667, 0.6667, 0.241], ["N", 0.8333, 1.0, 0.241], ["N", 0.6667, 0.1667, 0.241], ["N", 0.8333, 0.5, 0.241], ["N", 0.0, 0.8333, 0.241], ["N", 1.0, 0.3333, 0.241], ["H", 0.3333, 1.0, 0.2633], ["H", 0.1667, 0.1667, 0.2633], ["H", 0.3333, 0.5, 0.2633], ["H", 0.5, 0.8333, 0.2633], ["H", 0.6667, 0.6667, 0.2633], ["H", 0.6667, 0.1667, 0.2633], ["H", 0.8333, 0.5, 0.2633], ["H", 0.0, 0.8333, 0.2633], ["H", 1.0, 0.3333, 0.2633], ["Y", 0.1905, 0.1131, 0.8522], ["O", 0.642, 0.8254, 0.659], ["O", 0.2596, 0.8839, 0.7552], ["O", 0.0162, 0.0187, 0.6538], ["O", 0.7534, 0.7292, 0.8128], ["Y", 0.3222, 0.9862, 0.6779], ["Y", 0.8976, 0.1275, 0.8606], ["O", 0.0042, 0.5207, 0.959], ["O", 0.3941, 0.8973, 0.9134], ["O", 0.2234, 0.5724, 0.7714], ["O", 0.9457, 0.4461, 0.8999], ["O", 0.5719, 0.1731, 0.7848], ["Y", 0.2567, 0.9661, 0.9298], ["O", 0.2765, 0.0876, 0.8111], ["O", 0.5042, 0.6537, 0.7308], ["Zn", 0.567, 0.4365, 0.8644], ["Y", 0.0313, 0.5219, 0.7431], ["O", 0.3759, 0.3999, 0.9141], ["O", 0.387, 0.319, 0.8468], ["O", 0.4807, 0.8483, 0.7881], ["O", 0.6603, 0.4056, 0.8974], ["O", 0.8531, 0.0842, 0.8049], ["Y", 0.8758, 0.6017, 0.9147], ["Y", 0.6897, 0.2507, 0.7405], ["O", 0.0995, 0.7501, 0.9062], ["Y", 0.5173, 0.3304, 0.6808], ["O", 0.9977, 0.4981, 0.6547], ["Zn", 0.178, 0.1258, 0.779], ["O", 0.4778, 0.0591, 0.964], ["O", 0.9956, 0.9733, 0.7704], ["O", 0.3105, 0.578, 0.8322], ["Y", 0.1984, 0.6512, 0.9327], ["Y", 0.1091, 0.6913, 0.8592], ["Y", 0.9682, 0.3055, 0.679], ["O", 0.6406, 0.88, 0.9064], ["Y", 0.2912, 0.8995, 0.803], ["O", 0.112, 0.2774, 0.8495], ["Y", 0.8683, 0.6092, 0.8098], ["O", 0.3196, 0.6242, 0.897], ["O", 0.3604, 0.3746, 0.7031], ["Y", 0.6477, 0.0489, 0.8105], ["O", 0.502, 0.0275, 0.6514], ["Y", 0.3796, 0.7602, 0.7435], ["O", 0.2132, 0.0904, 0.8982], ["O", 0.5031, 0.1459, 0.7098], ["Y", 0.1093, 0.4196, 0.8075], ["O", 0.6669, 0.814, 0.9619], ["O", 0.8753, 0.3809, 0.7113], ["Y", 0.4768, 0.3007, 0.8015], ["Y", 0.0386, 0.8379, 0.7382], ["Y", 0.4662, 0.8257, 0.8745], ["O", 0.6937, 0.3604, 0.6549], ["Y", 0.3112, 0.4547, 0.8692], ["O", 0.9102, 0.3324, 0.7698], ["Y", 0.795, 0.3795, 0.8616], ["O", 0.3202, 0.1788, 0.9581], ["O", 0.326, 0.8657, 0.8487], ["O", 0.9564, 0.1572, 0.9088], ["O", 0.1698, 0.8222, 0.652], ["O", 0.1189, 0.3446, 0.9589], ["Y", 0.3119, 0.4215, 0.7465], ["O", 0.1418, 0.2816, 0.778], ["Y", 0.5112, 0.6836, 0.8095], ["Y", 0.8475, 0.5357, 0.6829], ["Y", 0.1729, 0.1837, 0.6831], ["O", 0.1865, 0.0182, 0.7104], ["Y", 0.527, 0.3229, 0.9368], ["O", 0.7172, 0.3495, 0.9582], ["Zn", 0.8863, 0.9262, 0.8065], ["O", 0.043, 0.6773, 0.7095], ["O", 0.336, 0.1698, 0.6546], ["O", 0.3555, 0.2374, 0.7587], ["Y", 0.5305, 0.6318, 0.9254], ["O", 0.7213, 0.0762, 0.7298], ["O", 0.8346, 0.7864, 0.718], ["O", 0.8407, 0.684, 0.6527], ["O", 0.081, 0.7756, 0.8182], ["O", 0.6675, 0.4538, 0.7169], ["Zn", 0.3514, 0.0819, 0.7389], ["O", 0.5195, 0.4996, 0.6537], ["Y", 0.6794, 0.6137, 0.7448], ["O", 0.1552, 0.3358, 0.6547], ["Y", 0.8413, 0.9453, 0.9323], ["O", 0.1785, 0.8098, 0.9625], ["Y", 0.4328, 0.5882, 0.6824], ["O", 0.7227, 0.163, 0.8531], ["O", 0.9812, 0.4902, 0.8327], ["Y", 0.1758, 0.2203, 0.9306], ["O", 0.781, 0.7349, 0.9135], ["O", 0.2187, 0.5459, 0.7134], ["O", 0.5465, 0.6036, 0.8712], ["O", 0.3848, 0.6957, 0.9589], ["O", 0.0394, 0.2135, 0.7141], ["Y", 0.6189, 0.9954, 0.6838], ["Y", 0.5498, 0.929, 0.9454], ["O", 0.3956, 0.8431, 0.6994], ["Y", 0.7651, 0.7627, 0.8634], ["O", 0.8058, 0.1349, 0.6559], ["Y", 0.9099, 0.3107, 0.9381], ["O", 0.8777, 0.6376, 0.8653], ["O", 0.7827, 0.1047, 0.9604], ["O", 0.3389, 0.6509, 0.6501], ["O", 0.8885, 0.6222, 0.7629], ["O", 0.9536, 0.9685, 0.8515], ["O", 0.6721, 0.4234, 0.829], ["Y", 0.1882, 0.6628, 0.6767], ["O", 0.0276, 0.0109, 0.9586], ["Y", 0.8405, 0.8511, 0.6738], ["Y", 0.9254, 0.1439, 0.7552], ["O", 0.6291, 0.8659, 0.8409], ["O", 0.5046, 0.5073, 0.7811], ["O", 0.5589, 0.5076, 0.9604]]}, "structure_after_r2scan": {"lattice_angstrom": [[9.567, 5.524, 0.0], [-9.567, 5.524, 0.0], [0.0, 0.0, 45.768]], "sites_fractional": [["Ga", 0.998, 0.4985, 0.6128], ["Ga", 0.165, 0.8325, 0.6114], ["Ga", 0.0021, 0.0027, 0.6126], ["Ga", 0.169, 0.3358, 0.6146], ["Ga", 0.3339, 0.6651, 0.6107], ["Ga", 0.3336, 0.1669, 0.6131], ["Ga", 0.5021, 0.4994, 0.614], ["Ga", 0.6607, 0.8328, 0.6147], ["Ga", 0.4999, 0.0034, 0.6116], ["Ga", 0.6696, 0.3348, 0.6142], ["Ga", 0.8336, 0.6679, 0.6121], ["Ga", 0.8281, 0.1616, 0.615], ["N", 0.1647, 0.6641, 0.5984], ["N", 0.3319, 0.001, 0.5983], ["N", 0.1684, 0.1695, 0.5994], ["N", 0.3351, 0.4974, 0.5987], ["N", 0.5, 0.8356, 0.5987], ["N", 0.5016, 0.3327, 0.5996], ["N", 0.6655, 0.6688, 0.5997], ["N", 0.8305, 0.9975, 0.5999], ["N", 0.669, 0.1696, 0.599], ["N", 0.8339, 0.5015, 0.5988], ["N", 0.9997, 0.8352, 0.5984], ["N", 0.9979, 0.3299, 0.6005], ["Ga", 0.166, 0.666, 0.5561], ["Ga", 0.3333, 0.0006, 0.5561], ["Ga", 0.1672, 0.1675, 0.5567], ["Ga", 0.3335, 0.4987, 0.5565], ["Ga", 0.5008, 0.834, 0.5562], ["Ga", 0.5005, 0.3334, 0.5569], ["Ga", 0.6661, 0.6672, 0.5569], ["Ga", 0.8325, 0.9997, 0.5571], ["Ga", 0.6678, 0.1679, 0.5566], ["Ga", 0.8333, 0.5, 0.5564], ["Ga", 0.9999, 0.8337, 0.5561], ["Ga", 0.9996, 0.3323, 0.5573], ["N", 0.0, 0.5, 0.5423], ["N", 0.1667, 0.8333, 0.5423], ["N", 0.0, 0.0, 0.5423], ["N", 0.1667, 0.3333, 0.5423], ["N", 0.3333, 0.6667, 0.5423], ["N", 0.3333, 0.1667, 0.5423], ["N", 0.5, 0.5, 0.5423], ["N", 0.6667, 0.8333, 0.5423], ["N", 0.5, 0.0, 0.5423], ["N", 0.6667, 0.3333, 0.5423], ["N", 0.8333, 0.6667, 0.5423], ["N", 0.8333, 0.1667, 0.5423], ["Ga", 0.0, 0.5, 0.4995], ["Ga", 0.1667, 0.8333, 0.4995], ["Ga", 0.0, 0.0, 0.4995], ["Ga", 0.1667, 0.3333, 0.4995], ["Ga", 0.3333, 0.6667, 0.4995], ["Ga", 0.3333, 0.1667, 0.4995], ["Ga", 0.5, 0.5, 0.4995], ["Ga", 0.6667, 0.8333, 0.4995], ["Ga", 0.5, 0.0, 0.4995], ["Ga", 0.6667, 0.3333, 0.4995], ["Ga", 0.8333, 0.6667, 0.4995], ["Ga", 0.8333, 0.1667, 0.4995], ["N", 0.1667, 0.6667, 0.4856], ["N", 0.3333, 1.0, 0.4856], ["N", 0.1667, 0.1667, 0.4856], ["N", 0.3333, 0.5, 0.4856], ["N", 0.5, 0.8333, 0.4856], ["N", 0.5, 0.3333, 0.4856], ["N", 0.6667, 0.6667, 0.4856], ["N", 0.8333, 1.0, 0.4856], ["N", 0.6667, 0.1667, 0.4856], ["N", 0.8333, 0.5, 0.4856], ["N", 0.0, 0.8333, 0.4856], ["N", 1.0, 0.3333, 0.4856], ["Ga", 0.1667, 0.6667, 0.4428], ["Ga", 0.3333, 1.0, 0.4428], ["Ga", 0.1667, 0.1667, 0.4428], ["Ga", 0.3333, 0.5, 0.4428], ["Ga", 0.5, 0.8333, 0.4428], ["Ga", 0.5, 0.3333, 0.4428], ["Ga", 0.6667, 0.6667, 0.4428], ["Ga", 0.8333, 1.0, 0.4428], ["Ga", 0.6667, 0.1667, 0.4428], ["Ga", 0.8333, 0.5, 0.4428], ["Ga", 0.0, 0.8333, 0.4428], ["Ga", 1.0, 0.3333, 0.4428], ["N", 0.0, 0.5, 0.4288], ["N", 0.1667, 0.8333, 0.4288], ["N", 0.0, 0.0, 0.4288], ["N", 0.1667, 0.3333, 0.4288], ["N", 0.3333, 0.6667, 0.4288], ["N", 0.3333, 0.1667, 0.4288], ["N", 0.5, 0.5, 0.4288], ["N", 0.6667, 0.8333, 0.4288], ["N", 0.5, 0.0, 0.4288], ["N", 0.6667, 0.3333, 0.4288], ["N", 0.8333, 0.6667, 0.4288], ["N", 0.8333, 0.1667, 0.4288], ["Ga", 0.0, 0.5, 0.3861], ["Ga", 0.1667, 0.8333, 0.3861], ["Ga", 0.0, 0.0, 0.3861], ["Ga", 0.1667, 0.3333, 0.3861], ["Ga", 0.3333, 0.6667, 0.3861], ["Ga", 0.3333, 0.1667, 0.3861], ["Ga", 0.5, 0.5, 0.3861], ["Ga", 0.6667, 0.8333, 0.3861], ["Ga", 0.5, 0.0, 0.3861], ["Ga", 0.6667, 0.3333, 0.3861], ["Ga", 0.8333, 0.6667, 0.3861], ["Ga", 0.8333, 0.1667, 0.3861], ["N", 0.1667, 0.6667, 0.3721], ["N", 0.3333, 1.0, 0.3721], ["N", 0.1667, 0.1667, 0.3721], ["N", 0.3333, 0.5, 0.3721], ["N", 0.5, 0.8333, 0.3721], ["N", 0.5, 0.3333, 0.3721], ["N", 0.6667, 0.6667, 0.3721], ["N", 0.8333, 1.0, 0.3721], ["N", 0.6667, 0.1667, 0.3721], ["N", 0.8333, 0.5, 0.3721], ["N", 0.0, 0.8333, 0.3721], ["N", 1.0, 0.3333, 0.3721], ["H", 0.3333, 1.0, 0.3498], ["H", 0.1667, 0.1667, 0.3498], ["H", 0.3333, 0.5, 0.3498], ["H", 0.5, 0.8333, 0.3498], ["H", 0.6667, 0.6667, 0.3498], ["H", 0.6667, 0.1667, 0.3498], ["H", 0.8333, 0.5, 0.3498], ["H", 0.0, 0.8333, 0.3498], ["H", 1.0, 0.3333, 0.3498], ["Ga", 0.0031, 0.504, 0.9986], ["Ga", 0.1691, 0.8273, 0.001], ["Ga", 0.0061, 0.0024, 0.9985], ["Ga", 0.1581, 0.3359, 0.9983], ["Ga", 0.3427, 0.669, 0.9981], ["Ga", 0.3283, 0.1661, 0.9989], ["Ga", 0.5055, 0.4955, 0.9989], ["Ga", 0.6688, 0.8312, 0.0012], ["Ga", 0.4939, 0.018, 0.0012], ["Ga", 0.6783, 0.3346, 0.9984], ["Ga", 0.8326, 0.6676, 0.0079], ["Ga", 0.8227, 0.1515, 1.0], ["N", 0.1729, 0.6616, 0.0143], ["N", 0.3239, 0.0011, 0.0155], ["N", 0.166, 0.1725, 0.0134], ["N", 0.3366, 0.4983, 0.0119], ["N", 0.503, 0.844, 0.0123], ["N", 0.5041, 0.3282, 0.0127], ["N", 0.6639, 0.6635, 0.0156], ["N", 0.8373, 0.9951, 0.0144], ["N", 0.6686, 0.1687, 0.0152], ["N", 0.8374, 0.5031, 0.0144], ["N", 0.0026, 0.8337, 0.0138], ["N", 0.9892, 0.3292, 0.0132], ["Ga", 0.1677, 0.6652, 0.0565], ["Ga", 0.3323, 0.0008, 0.0573], ["Ga", 0.167, 0.1681, 0.056], ["Ga", 0.3333, 0.4994, 0.0555], ["Ga", 0.4996, 0.835, 0.0559], ["Ga", 0.5005, 0.3319, 0.0558], ["Ga", 0.6645, 0.666, 0.0581], ["Ga", 0.8346, 0.0001, 0.0567], ["Ga", 0.6673, 0.1671, 0.0571], ["Ga", 0.8338, 0.4981, 0.0574], ["Ga", 0.0023, 0.8358, 0.0573], ["Ga", 0.9984, 0.3325, 0.0559], ["N", 0.0, 0.5, 0.0707], ["N", 0.1667, 0.8333, 0.0707], ["N", 0.0, 0.0, 0.0707], ["N", 0.1667, 0.3333, 0.0707], ["N", 0.3333, 0.6667, 0.0707], ["N", 0.3333, 0.1667, 0.0707], ["N", 0.5, 0.5, 0.0707], ["N", 0.6667, 0.8333, 0.0707], ["N", 0.5, 0.0, 0.0707], ["N", 0.6667, 0.3333, 0.0707], ["N", 0.8333, 0.6667, 0.0707], ["N", 0.8333, 0.1667, 0.0707], ["Ga", 0.0, 0.5, 0.1135], ["Ga", 0.1667, 0.8333, 0.1135], ["Ga", 0.0, 0.0, 0.1135], ["Ga", 0.1667, 0.3333, 0.1135], ["Ga", 0.3333, 0.6667, 0.1135], ["Ga", 0.3333, 0.1667, 0.1135], ["Ga", 0.5, 0.5, 0.1135], ["Ga", 0.6667, 0.8333, 0.1135], ["Ga", 0.5, 0.0, 0.1135], ["Ga", 0.6667, 0.3333, 0.1135], ["Ga", 0.8333, 0.6667, 0.1135], ["Ga", 0.8333, 0.1667, 0.1135], ["N", 0.1667, 0.6667, 0.1275], ["N", 0.3333, 1.0, 0.1275], ["N", 0.1667, 0.1667, 0.1275], ["N", 0.3333, 0.5, 0.1275], ["N", 0.5, 0.8333, 0.1275], ["N", 0.5, 0.3333, 0.1275], ["N", 0.6667, 0.6667, 0.1275], ["N", 0.8333, 1.0, 0.1275], ["N", 0.6667, 0.1667, 0.1275], ["N", 0.8333, 0.5, 0.1275], ["N", 0.0, 0.8333, 0.1275], ["N", 1.0, 0.3333, 0.1275], ["Ga", 0.1667, 0.6667, 0.1702], ["Ga", 0.3333, 1.0, 0.1702], ["Ga", 0.1667, 0.1667, 0.1702], ["Ga", 0.3333, 0.5, 0.1702], ["Ga", 0.5, 0.8333, 0.1702], ["Ga", 0.5, 0.3333, 0.1702], ["Ga", 0.6667, 0.6667, 0.1702], ["Ga", 0.8333, 1.0, 0.1702], ["Ga", 0.6667, 0.1667, 0.1702], ["Ga", 0.8333, 0.5, 0.1702], ["Ga", 0.0, 0.8333, 0.1702], ["Ga", 1.0, 0.3333, 0.1702], ["N", 0.0, 0.5, 0.1842], ["N", 0.1667, 0.8333, 0.1842], ["N", 0.0, 0.0, 0.1842], ["N", 0.1667, 0.3333, 0.1842], ["N", 0.3333, 0.6667, 0.1842], ["N", 0.3333, 0.1667, 0.1842], ["N", 0.5, 0.5, 0.1842], ["N", 0.6667, 0.8333, 0.1842], ["N", 0.5, 0.0, 0.1842], ["N", 0.6667, 0.3333, 0.1842], ["N", 0.8333, 0.6667, 0.1842], ["N", 0.8333, 0.1667, 0.1842], ["Ga", 0.0, 0.5, 0.227], ["Ga", 0.1667, 0.8333, 0.227], ["Ga", 0.0, 0.0, 0.227], ["Ga", 0.1667, 0.3333, 0.227], ["Ga", 0.3333, 0.6667, 0.227], ["Ga", 0.3333, 0.1667, 0.227], ["Ga", 0.5, 0.5, 0.227], ["Ga", 0.6667, 0.8333, 0.227], ["Ga", 0.5, 0.0, 0.227], ["Ga", 0.6667, 0.3333, 0.227], ["Ga", 0.8333, 0.6667, 0.227], ["Ga", 0.8333, 0.1667, 0.227], ["N", 0.1667, 0.6667, 0.241], ["N", 0.3333, 1.0, 0.241], ["N", 0.1667, 0.1667, 0.241], ["N", 0.3333, 0.5, 0.241], ["N", 0.5, 0.8333, 0.241], ["N", 0.5, 0.3333, 0.241], ["N", 0.6667, 0.6667, 0.241], ["N", 0.8333, 1.0, 0.241], ["N", 0.6667, 0.1667, 0.241], ["N", 0.8333, 0.5, 0.241], ["N", 0.0, 0.8333, 0.241], ["N", 1.0, 0.3333, 0.241], ["H", 0.3333, 1.0, 0.2633], ["H", 0.1667, 0.1667, 0.2633], ["H", 0.3333, 0.5, 0.2633], ["H", 0.5, 0.8333, 0.2633], ["H", 0.6667, 0.6667, 0.2633], ["H", 0.6667, 0.1667, 0.2633], ["H", 0.8333, 0.5, 0.2633], ["H", 0.0, 0.8333, 0.2633], ["H", 1.0, 0.3333, 0.2633], ["Y", 0.1815, 0.1065, 0.8527], ["O", 0.6543, 0.8381, 0.6566], ["O", 0.2532, 0.8721, 0.7554], ["O", 0.0072, 0.0099, 0.6529], ["O", 0.7477, 0.719, 0.8132], ["Y", 0.3274, 0.9843, 0.6783], ["Y", 0.8874, 0.1188, 0.8608], ["O", 0.0028, 0.5175, 0.9585], ["O", 0.3841, 0.8794, 0.914], ["O", 0.2157, 0.5578, 0.7683], ["O", 0.927, 0.431, 0.9002], ["O", 0.5652, 0.1641, 0.7855], ["Y", 0.2508, 0.9578, 0.929], ["O", 0.267, 0.0759, 0.8123], ["O", 0.4827, 0.6299, 0.7293], ["Zn", 0.5513, 0.4284, 0.8654], ["Y", 0.0221, 0.511, 0.7421], ["O", 0.3602, 0.4046, 0.9142], ["O", 0.3749, 0.3127, 0.8468], ["O", 0.4766, 0.836, 0.7876], ["O", 0.6452, 0.3985, 0.8983], ["O", 0.8442, 0.075, 0.8048], ["Y", 0.8704, 0.593, 0.9148], ["Y", 0.6831, 0.2399, 0.741], ["O", 0.0913, 0.7452, 0.9064], ["Y", 0.5097, 0.3251, 0.6813], ["O", 0.9943, 0.4961, 0.6539], ["Zn", 0.1679, 0.1131, 0.7803], ["O", 0.4809, 0.0607, 0.9621], ["O", 0.9861, 0.9608, 0.7707], ["O", 0.3019, 0.5573, 0.8287], ["Y", 0.1949, 0.6474, 0.9319], ["Y", 0.1093, 0.6743, 0.8603], ["Y", 0.9797, 0.3113, 0.68], ["O", 0.634, 0.8719, 0.9068], ["Y", 0.2838, 0.8892, 0.8034], ["O", 0.1001, 0.2662, 0.8488], ["Y", 0.8631, 0.5981, 0.8104], ["O", 0.2626, 0.6142, 0.8885], ["O", 0.3433, 0.3493, 0.7045], ["Y", 0.6379, 0.0366, 0.8109], ["O", 0.5031, 0.0219, 0.6511], ["Y", 0.3782, 0.7541, 0.7437], ["O", 0.2144, 0.0892, 0.8984], ["O", 0.4969, 0.1412, 0.7103], ["Y", 0.0958, 0.4056, 0.8061], ["O", 0.6652, 0.8064, 0.9618], ["O", 0.8634, 0.3682, 0.7106], ["Y", 0.469, 0.2898, 0.8024], ["Y", 0.0302, 0.8262, 0.739], ["Y", 0.4585, 0.8131, 0.8744], ["O", 0.6832, 0.3565, 0.6541], ["Y", 0.2933, 0.447, 0.8686], ["O", 0.9032, 0.3209, 0.7687], ["Y", 0.7818, 0.3691, 0.862], ["O", 0.3157, 0.1733, 0.9583], ["O", 0.3263, 0.8579, 0.8481], ["O", 0.9531, 0.1513, 0.9087], ["O", 0.1711, 0.828, 0.6512], ["O", 0.1128, 0.3363, 0.9592], ["Y", 0.3093, 0.4076, 0.7482], ["O", 0.1306, 0.2675, 0.7776], ["Y", 0.5072, 0.6724, 0.8095], ["Y", 0.8381, 0.5239, 0.6825], ["Y", 0.1615, 0.1633, 0.6834], ["O", 0.1793, 0.0029, 0.7102], ["Y", 0.5272, 0.306, 0.9384], ["O", 0.719, 0.3445, 0.9587], ["Zn", 0.8787, 0.9176, 0.8072], ["O", 0.0321, 0.6681, 0.7093], ["O", 0.3322, 0.1629, 0.6544], ["O", 0.3466, 0.2237, 0.76], ["Y", 0.5382, 0.622, 0.9262], ["O", 0.709, 0.0624, 0.7307], ["O", 0.8274, 0.7781, 0.7188], ["O", 0.8383, 0.6776, 0.6523], ["O", 0.0775, 0.7565, 0.8182], ["O", 0.6612, 0.4487, 0.7164], ["Zn", 0.3427, 0.0709, 0.7394], ["O", 0.5074, 0.4929, 0.6542], ["Y", 0.672, 0.6049, 0.7446], ["O", 0.1688, 0.3374, 0.6553], ["Y", 0.8379, 0.9409, 0.9321], ["O", 0.1809, 0.8069, 0.9626], ["Y", 0.3871, 0.5476, 0.6823], ["O", 0.7128, 0.1529, 0.8531], ["O", 0.9681, 0.4733, 0.833], ["Y", 0.1728, 0.2159, 0.9308], ["O", 0.7758, 0.7273, 0.9137], ["O", 0.1846, 0.5147, 0.7083], ["O", 0.533, 0.6014, 0.8722], ["O", 0.3814, 0.6836, 0.9575], ["O", 0.0182, 0.1849, 0.7126], ["Y", 0.6239, 0.993, 0.6829], ["Y", 0.5434, 0.9169, 0.9456], ["O", 0.3905, 0.8352, 0.6996], ["Y", 0.7587, 0.752, 0.8633], ["O", 0.8116, 0.1452, 0.6557], ["Y", 0.907, 0.3044, 0.9384], ["O", 0.8712, 0.6262, 0.8658], ["O", 0.7788, 0.0976, 0.9603], ["O", 0.3328, 0.6512, 0.65], ["O", 0.8792, 0.6102, 0.763], ["O", 0.9439, 0.9589, 0.8519], ["O", 0.6607, 0.4166, 0.8301], ["Y", 0.1803, 0.6661, 0.6761], ["O", 0.0227, 0.0046, 0.9585], ["Y", 0.8362, 0.8416, 0.6742], ["Y", 0.915, 0.1292, 0.7549], ["O", 0.6226, 0.8556, 0.8408], ["O", 0.4999, 0.4964, 0.7808], ["O", 0.5594, 0.4962, 0.9606]]}, "definitions": "The barrier for holes is the channel's valence edge less the insulator's, and that for electrons is the insulator's conduction edge less the channel's. By our own rule, the glass's valence edge passes over one filled level for every 20 anions, which in oxides usually puts it 0.2 to 0.7 eV under the highest, and with nitrogen can put it further. Its conduction edge passes over up to as many empty levels that are spread over fewer than ten atoms.", "run_times": ["r²SCAN and HSE06 on the channel's crystal (4 atoms): 11 s on 16 vCPUs (Intel Xeon).", "melt, quench and vibrations of the glass with PET-MAD, 6 runs (98 atoms): 1,544 to 2,130 s each on 4 vCPUs (AMD EPYC).", "r²SCAN relaxation of the glass in the DFT code, 6 runs (98 atoms): 142 to 667 s each on 16 vCPUs (Intel Xeon).", "levels of the glass in the DFT code, once with HSE06 and twice with dielectric-dependent PBE0, 6 runs (98 atoms): 354 to 741 s each on 16 vCPUs (Intel Xeon).", "melt and quench of the insulator on the channel with PET-MAD, 10 runs (280 atoms): 936 to 2,673 s each on 16 vCPUs (AMD EPYC, Intel Xeon).", "r²SCAN relaxation of the stack in the DFT code, 10 runs (370 atoms): 285 to 1,100 s each on 16 vCPUs (Intel Xeon)."]}